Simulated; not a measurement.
{"formula": "Ga3ZrCl7", "space_group": "Cm", "property": "spin–orbit splittings at the band edges", "method": {"name": "r²SCAN with spin–orbit coupling", "program": "dft", "known_error": "In our tests on 11 semiconductors with no atom heavier than tellurium, r²SCAN's split-off energies were typically 5% under the measured ones (in Carrier and Wei, arXiv:cond-mat/0403409), while its gaps are usually too narrow, and its spin splittings have had only one test against measurement (Sakano et al., arXiv:1205.3005)."}, "notes": ["The bands, and so the gap, were made self-consistent with spin–orbit coupling, with no atom moved.", "Coordinates of k are in the reciprocal axes of the conventional cell.", "The remaining notes are on the crystal's structure and ground state.", "The gap of a halide in r²SCAN+rVV10 is typically 25 to 35% too narrow, by our tests."], "caution": "The crystal's structure or ground state is in some doubt; see the notes after the results.", "values": {"r²SCAN_gap_without_the_coupling_eV": 2.55, "r²SCAN_gap_with_the_coupling_eV": 2.53, "valence_top_at": "zone-boundary point k = (0.5, 0.5, 0)", "conduction_bottom_at": "near k = (0.46, 0.54, −0.35)", "valence_spin_splitting_meV": 0, "valence_spin_splitting_coefficient_α_eV_Å": "under 0.05", "conduction_spin_splitting_meV": 29, "conduction_spin_splitting_coefficient_α_eV_Å": 0.17}, "structure": {"cell": {"a": 9.744, "b": 9.771, "c": 6.755, "beta": 113.14}, "sites": [["Ga", "2a", 0, 0, 0], ["Ga", "4b", 0.0464, 0.2392, 0.4584], ["Zr", "2a", 0.5544, 0, 0.953], ["Cl", "2a", 0.0563, 0, 0.6829], ["Cl", "2a", 0.4114, 0, 0.1775], ["Cl", "2a", 0.6989, 0, 0.7112], ["Cl", "4b", 0.2232, 0.3189, 0.1636], ["Cl", "4b", 0.3929, 0.1806, 0.7147]], "relaxed_in": "r²SCAN+rVV10", "starting_structure": "a calculated one from the Alexandria database"}, "ground_state": {"method": "r²SCAN+rVV10", "program": "dft", "energy_above_hull_meV_per_atom": 86, "magnetic_order": "none"}, "notes_on_the_results": {"notes": ["Without the coupling, neither edge is a threefold level that lies clear of the other bands, so no split-off energy is given.", "Spins at the valence edge: the band's two branches lie within 1 meV of each other. Near the zone-boundary point k = (0.5, 0.5, 0) they have no splitting that is linear in k, or one with a coefficient under 0.05 eV Å. The fit gives about 0.043, which is too small to be resolved here.", "Spins at the conduction edge: the band's two branches lie 29 meV apart. The edge lies 0.141 Å⁻¹ from the zone-boundary point k = (0.5, 0.5, −0.5), where time reversal makes them meet, and 12 meV lower than the band there. Near that point they part by 2αk, with a linear coefficient α of 0.17 eV Å roughly along [0 2 3] and next to nothing across it. The spins keep mostly to one axis, roughly along [3 2 0]. Their component along it makes up 99% of their squared length, with each direction of k weighted by its splitting squared. The points that are equivalent to it, or nearly, have other axes, and over them all the share is 73%. Rashba's pattern makes up 50% of the spins' squared length, with the same weights.", "The remaining notes are on the crystal's structure and ground state.", "The crystal's relaxation moved far from the starting structure.", "The crystal's strongest bonds, judged by their lengths, formed chains before its relaxation, and now form a three-dimensional network."]}, "run_times": {"this_property": ["r²SCAN single point, 2 runs (11 atoms): 19 s (36 k-points) and 39 s (147 k-points) on 4 vCPUs (Intel Xeon).", "r²SCAN single point with band energies (11 atoms, 36 k-points, bands at 90 k-points): 15 s on 16 vCPUs (Intel Xeon).", "r²SCAN single point with band energies, 2 runs (11 atoms, 36 k-points): 28 s (bands at 30 k-points) and 33 s (bands at 56 k-points) on 4 vCPUs (Intel Xeon).", "r²SCAN+SOC single point with band energies (11 atoms, 36 k-points, with a search for the band edges over many further k-points): 45 s on 16 vCPUs (Intel Xeon).", "Together these used 24 vCPU-minutes."]}}